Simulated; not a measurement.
{"material": "amorphous SiO₂/largely crystalline HfO₂ with an oxide layer of Tm, at 10.9×10¹⁴ cations/cm²", "family": "thinner and thicker dipole layers between amorphous silica and largely crystalline hafnia", "design": {"dopant": "Tm", "codopant": null, "share": 50, "cations": 12}, "added_cations_1e14_per_cm2": {"Tm": 10.88}, "method": "Learned potentials made this structure. NEP89 quenched the two films, and PET-MAD relaxed them, and then, with every mass set to 25 u, melted the middle of the stack at 5000 K, held it at 3200 K for 4.5 ps, cooled it to 1400 K in 9 ps and then to 100 K, and relaxed it. r²SCAN in our DFT code at 500 eV (PAW, Γ point, dipole correction) then relaxed it for up to 12 steps, towards 0.12 eV/Å. Atoms tagged 0 stayed where the potentials put them, and those tagged 2 moved as one body. The undoped stacks' and crystalline oxides' values were calculated beforehand in our DFT code, with the same PAW files. A threshold shift is the vacuum step of a blank, which is the same stack with a layer of HfO₂, less this stack's. The learned potential is poor for open 4f shells, so it melted Lu in place of Tm, and only the DFT relaxation tells the two apart. There Tm is trivalent, with its 4f electrons held in the core, so their levels are left out of the gap. The blank's layer has as many cations as this one. What HSE06 adds to the blank is taken from a blank with eight. No cell was tested for whether bonds still join the silica to the hafnia.", "check_against_measurements": "At this dose the method failed its check. With La, Al and Y, mean shifts from the blank were 0.37 V off, where predicting no shift gives 0.29, though the three came out in the measured order. From the stack with no layer, which wasn't the check's zero, they were 0.20 V off. The measured values were interpolated or scaled from other doses, and the other elements and quantities are unchecked at this one. No measured shift was compared for Tm.", "limits": "There is no silicon channel, gate metal or fixed charge, and the layer was put at the interface by hand. The potentials have no explicit long-range electrostatics. PET-MAD's energies favour large dipoles more than r²SCAN's do, so it probably exaggerates differences between layers. The slab's free faces can set its gap. The melt's height is fixed by an assumed volume for each oxide, which the added thickness mostly repeats.", "note": "This is one small glass. Its step scatters from glass to glass by 0.6 to 1.2 V, depending on the layer, so only the mean of many is a prediction. A state's shares are as our DFT code divides it among the atoms, and another division would give other shares.", "caution": "Some of these results are doubtful; see the notes after them.", "zero_of_the_shifts": "The blank only adds HfO₂ to HfO₂, which should shift nothing, yet its vacuum step lies 0.41 ± 0.05 V from that of the stack with no layer, for an unknown cause. So the zero of these shifts is unsure by about that much, and those from the blank were mostly more negative than the measured ones. This layer's mean shift is negative from the blank and positive from the stack with no layer, so the calculation doesn't show which way it moves a threshold.", "threshold_shift_of_all_cells_V": {"mean": -0.392, "standard_error": 0.08, "cells": 128, "mean_from_the_stack_with_no_layer": 0.018}, "r2SCAN": {"vacuum_step_hafnia_less_silica_eV": -1.023, "slab_gap_eV": 4.217, "highest_filled_state_shares": {"Si": 0.0, "O": 0.95, "Hf": 0.03, "Tm": 0.02}, "lowest_empty_state_shares": {"Si": 0.27, "O": 0.62, "Hf": 0.01, "Tm": 0.1}, "threshold_shift_V": -1.56, "largest_force_left_eV_per_angstrom": 0.095, "dopants": {"Tm": {"effective_coordination_number": 5.26, "oxygen_bond_angstrom": 2.221, "share_of_its_oxygens_on_Si": 0.58, "share_of_its_oxygens_on_Hf": 0.34}}, "Si_O_Si_bridges": 38, "oxygens_on_one_Si": 20, "O_O_bonds": 0}, "structure_from_the_learned_potentials": {"cell_angstrom": [10.5, 10.5, 30.0], "elements": "Si O O O O O Si O O O O O Si Si O Si O O O Si O O O Si O Si Si Si O O Si Si O Si Si Si O O O Si Si O Si O O Si O O O O O Si O Si O O O O Si O Si O Si O O O O O O O O O O O O O O O Hf Hf O O O O O Hf Hf Hf Hf O O O O O O O Hf O Hf Hf O Hf O Hf Hf O O O O O Hf O O O O O O Hf O O O Hf O O Hf Hf O Hf O O Hf O Hf Hf O Hf O O O O O O Hf Hf Tm O Tm O O O Tm O O Tm Tm O Tm O O O Tm O O O Tm Tm O O O Tm Tm O O Tm", "tags": "110111110011111110000100100001110110001000001000001010101010001011100111111222121221212111212211212222212221112112122112121111122212212211122211111111111111111111111111111111", "positions_angstrom": [[1.761, 2.926, 9.982], [8.944, 2.523, 12.992], [5.498, 1.942, 7.576], [6.0, 1.602, 16.139], [1.942, 3.163, 11.635], [2.862, 6.53, 10.519], [2.096, 6.074, 9.157], [6.434, 1.086, 13.503], [8.62, 5.064, 6.477], [3.021, 6.167, 7.783], [0.23, 0.907, 14.183], [6.505, 6.486, 11.341], [3.018, 6.49, 12.151], [6.388, 0.532, 15.019], [1.489, 7.906, 15.581], [8.514, 7.977, 12.569], [2.497, 3.473, 14.158], [2.45, 4.68, 5.574], [6.457, 4.384, 7.806], [3.416, 8.642, 6.038], [3.221, 0.674, 7.216], [8.12, 5.874, 9.099], [1.993, 8.897, 6.834], [6.089, 3.212, 6.754], [3.825, 5.023, 12.482], [8.752, 9.887, 7.099], [2.376, 6.126, 6.268], [6.188, 8.374, 7.589], [5.011, 3.895, 5.751], [3.13, 1.996, 9.589], [5.594, 1.503, 12.129], [1.092, 0.709, 15.585], [9.232, 0.253, 5.799], [7.926, 5.952, 10.708], [7.703, 3.432, 12.396], [0.744, 7.982, 7.36], [3.233, 3.182, 7.569], [9.786, 8.64, 7.271], [0.992, 7.276, 8.855], [7.53, 5.58, 7.593], [8.826, 3.444, 6.378], [0.48, 1.343, 7.417], [0.002, 1.269, 5.857], [3.533, 9.895, 5.007], [1.651, 4.482, 9.398], [3.462, 3.5, 5.97], [7.404, 2.807, 5.907], [4.726, 8.61, 6.971], [8.807, 0.345, 8.418], [3.287, 2.171, 5.063], [1.676, 6.509, 13.01], [3.953, 1.818, 8.118], [6.744, 2.451, 11.465], [2.821, 0.724, 5.61], [0.929, 8.11, 18.2], [9.991, 2.781, 5.45], [4.344, 2.434, 12.568], [9.069, 2.975, 7.92], [3.18, 3.509, 12.699], [6.768, 6.92, 7.171], [9.789, 1.638, 8.477], [0.836, 6.633, 6.43], [0.427, 8.511, 16.722], [7.237, 9.408, 6.925], [4.176, 7.577, 12.595], [0.305, 2.118, 9.755], [8.331, 4.51, 11.348], [3.229, 7.18, 5.357], [1.272, 0.677, 5.096], [9.004, 7.028, 11.343], [2.583, 0.198, 15.249], [6.083, 8.561, 9.167], [8.085, 5.06, 17.463], [6.273, 5.326, 21.092], [8.959, 5.423, 21.343], [10.102, 5.366, 24.943], [2.045, 5.371, 24.983], [7.613, 3.623, 23.175], [2.56, 1.818, 19.525], [0.897, 0.116, 24.563], [1.0, 8.7, 20.842], [10.139, 3.615, 22.986], [2.046, 8.865, 24.983], [10.282, 4.733, 15.241], [4.846, 5.377, 24.924], [10.435, 0.114, 20.832], [3.477, 8.87, 23.448], [10.437, 3.621, 20.892], [2.498, 5.156, 19.461], [6.233, 8.779, 20.725], [4.848, 1.877, 24.926], [5.939, 6.52, 18.948], [10.139, 7.117, 22.987], [4.888, 7.122, 22.966], [9.053, 1.88, 21.267], [9.07, 3.739, 19.472], [8.73, 5.373, 23.471], [8.696, 7.211, 19.395], [8.729, 1.873, 23.47], [0.897, 7.118, 24.565], [7.615, 7.125, 23.175], [6.138, 0.125, 24.558], [4.847, 8.875, 24.922], [2.439, 8.915, 19.373], [0.898, 3.617, 24.565], [2.359, 0.117, 23.165], [4.887, 3.62, 22.97], [2.62, 5.309, 17.46], [3.831, 10.498, 19.387], [3.763, 3.613, 19.481], [6.139, 3.624, 24.558], [0.344, 10.137, 16.551], [3.745, 8.826, 21.279], [7.287, 5.375, 24.987], [3.777, 1.785, 21.265], [2.361, 3.62, 23.168], [10.102, 8.874, 24.942], [7.673, 9.036, 19.352], [6.479, 3.536, 19.113], [2.049, 1.867, 24.982], [6.346, 1.889, 21.11], [6.139, 7.125, 24.555], [6.397, 0.396, 19.131], [8.99, 0.104, 19.373], [4.969, 7.023, 20.794], [7.649, 5.397, 19.488], [1.171, 3.471, 19.011], [3.478, 1.87, 23.451], [7.29, 1.876, 24.993], [7.611, 0.127, 23.176], [5.216, 3.587, 20.888], [7.287, 8.876, 24.988], [3.477, 5.372, 23.45], [5.18, 0.124, 20.894], [2.358, 7.12, 23.163], [8.729, 8.876, 23.469], [1.326, 0.187, 19.287], [3.428, 1.797, 17.614], [7.865, 10.309, 15.095], [4.886, 0.123, 22.969], [10.107, 1.867, 24.939], [10.137, 0.114, 22.984], [10.098, 7.189, 20.905], [7.842, 1.896, 19.53], [0.33, 3.113, 14.053], [5.374, 9.809, 15.276], [5.692, 8.683, 11.134], [9.78, 8.661, 13.31], [3.698, 5.368, 21.308], [3.683, 8.739, 17.283], [4.876, 0.103, 17.475], [5.159, 0.198, 11.36], [1.06, 1.921, 21.075], [4.532, 6.541, 17.302], [5.84, 6.012, 13.479], [3.405, 7.032, 19.374], [9.896, 3.725, 17.36], [6.789, 8.845, 17.61], [6.854, 4.168, 13.556], [7.779, 7.108, 13.774], [8.89, 0.277, 13.315], [0.888, 5.547, 20.614], [9.527, 7.831, 16.197], [7.582, 9.234, 12.114], [0.093, 6.77, 14.448], [7.377, 8.231, 15.736], [8.991, 8.929, 21.347], [0.929, 2.3, 16.12], [8.388, 2.275, 17.526], [6.664, 3.544, 16.931], [3.472, 8.77, 15.137], [4.905, 4.534, 16.372], [5.341, 7.13, 15.339], [3.069, 3.484, 16.391]]}, "structure_after_r2SCAN": {"cell_angstrom": [10.5, 10.5, 30.0], "elements": "Si O O O O O Si O O O O O Si Si O Si O O O Si O O O Si O Si Si Si O O Si Si O Si Si Si O O O Si Si O Si O O Si O O O O O Si O Si O O O O Si O Si O Si O O O O O O O O O O O O O O O Hf Hf O O O O O Hf Hf Hf Hf O O O O O O O Hf O Hf Hf O Hf O Hf Hf O O O O O Hf O O O O O O Hf O O O Hf O O Hf Hf O Hf O O Hf O Hf Hf O Hf O O O O O O Hf Hf Tm O Tm O O O Tm O O Tm Tm O Tm O O O Tm O O O Tm Tm O O O Tm Tm O O Tm", "tags": "110111110011111110000100100001110110001000001000001010101010001011100111111222121221212111212211212222212221112112122112121111122212212211122211111111111111111111111111111111", "positions_angstrom": [[1.772, 2.92, 9.91], [9.313, 2.309, 12.585], [5.498, 1.942, 7.576], [6.185, 1.541, 15.691], [2.072, 3.142, 11.55], [2.99, 6.5, 10.404], [2.094, 6.066, 9.131], [6.738, 1.018, 13.088], [8.62, 5.064, 6.477], [3.021, 6.167, 7.783], [0.564, 0.737, 13.79], [6.656, 6.315, 11.339], [3.138, 6.354, 12.018], [6.654, 0.474, 14.596], [1.751, 7.728, 15.181], [8.734, 7.791, 12.41], [2.907, 3.294, 13.906], [2.45, 4.68, 5.574], [6.457, 4.384, 7.806], [3.416, 8.642, 6.038], [3.221, 0.674, 7.216], [8.199, 5.812, 9.035], [1.993, 8.897, 6.834], [6.089, 3.212, 6.754], [4.086, 4.954, 12.253], [8.752, 9.887, 7.099], [2.376, 6.126, 6.268], [6.188, 8.374, 7.589], [5.011, 3.895, 5.751], [3.13, 1.969, 9.564], [5.896, 1.444, 11.734], [1.455, 0.547, 15.175], [9.232, 0.253, 5.799], [8.067, 5.863, 10.632], [8.049, 3.256, 12.175], [0.744, 7.982, 7.36], [3.233, 3.182, 7.569], [9.786, 8.64, 7.271], [0.997, 7.276, 8.854], [7.53, 5.58, 7.593], [8.826, 3.444, 6.378], [0.48, 1.343, 7.417], [0.002, 1.269, 5.857], [3.533, 9.895, 5.007], [1.626, 4.479, 9.364], [3.462, 3.5, 5.97], [7.404, 2.807, 5.907], [4.726, 8.61, 6.971], [8.807, 0.345, 8.418], [3.287, 2.171, 5.063], [1.767, 6.138, 12.778], [3.953, 1.818, 8.118], [7.048, 2.434, 11.128], [2.821, 0.724, 5.61], [1.244, 7.892, 17.822], [9.991, 2.781, 5.45], [4.635, 2.392, 12.118], [9.069, 2.975, 7.92], [3.476, 3.424, 12.427], [6.768, 6.92, 7.171], [9.789, 1.638, 8.477], [0.836, 6.633, 6.43], [0.758, 8.362, 16.352], [7.237, 9.408, 6.925], [4.135, 7.55, 12.532], [0.317, 2.108, 9.745], [8.616, 4.472, 11.262], [3.229, 7.18, 5.357], [1.272, 0.677, 5.096], [9.159, 6.995, 11.077], [2.92, 0.034, 14.754], [6.121, 8.462, 9.168], [8.521, 4.924, 16.937], [6.66, 5.136, 20.569], [9.339, 5.249, 20.769], [10.469, 5.191, 24.376], [2.412, 5.197, 24.415], [7.98, 3.449, 22.607], [2.91, 1.642, 19.019], [1.264, -0.059, 23.996], [1.36, 8.556, 20.381], [10.507, 3.44, 22.418], [2.414, 8.69, 24.415], [10.571, 4.48, 14.851], [5.214, 5.203, 24.357], [10.771, -0.044, 20.282], [3.845, 8.696, 22.88], [10.794, 3.465, 20.345], [2.886, 5.0, 18.94], [6.59, 8.613, 20.201], [5.216, 1.702, 24.358], [6.308, 6.318, 18.444], [10.506, 6.943, 22.419], [5.255, 6.948, 22.398], [9.405, 1.701, 20.694], [9.427, 3.535, 18.927], [9.097, 5.198, 22.903], [9.037, 7.048, 18.858], [9.097, 1.699, 22.902], [1.265, 6.943, 23.997], [7.982, 6.95, 22.607], [6.505, -0.049, 23.99], [5.214, 8.7, 24.354], [2.815, 8.744, 18.929], [1.266, 3.442, 23.997], [2.726, -0.057, 22.597], [5.254, 3.446, 22.402], [3.104, 5.171, 16.945], [4.189, 10.33, 18.909], [4.143, 3.44, 18.866], [6.507, 3.45, 23.99], [0.745, 9.988, 16.178], [4.103, 8.636, 20.741], [7.654, 5.2, 24.42], [4.156, 1.645, 20.716], [2.729, 3.446, 22.6], [10.47, 8.699, 24.374], [8.031, 8.861, 18.835], [6.837, 3.385, 18.49], [2.416, 1.692, 24.415], [6.721, 1.743, 20.538], [6.507, 6.95, 23.987], [6.761, 0.223, 18.589], [9.345, -0.07, 18.796], [5.367, 6.845, 20.266], [8.033, 5.212, 18.934], [1.553, 3.327, 18.488], [3.846, 1.695, 22.883], [7.657, 1.702, 24.425], [7.979, -0.048, 22.608], [5.589, 3.426, 20.302], [7.654, 8.702, 24.421], [3.845, 5.198, 22.882], [5.573, -0.021, 20.356], [2.726, 6.946, 22.595], [9.097, 8.701, 22.901], [1.693, 0.005, 18.79], [3.715, 1.552, 17.122], [8.154, 10.339, 14.789], [5.253, -0.051, 22.401], [10.474, 1.692, 24.371], [10.505, -0.061, 22.416], [10.48, 7.035, 20.324], [8.195, 1.73, 18.929], [0.721, 2.934, 13.618], [5.676, 9.714, 14.792], [5.771, 8.531, 11.145], [10.019, 8.547, 13.034], [4.076, 5.166, 20.736], [3.975, 8.575, 16.816], [5.184, -0.075, 16.995], [5.436, 0.138, 10.987], [1.412, 1.767, 20.54], [4.915, 6.497, 16.843], [6.097, 5.607, 13.498], [3.798, 6.872, 18.866], [10.331, 3.516, 16.87], [6.998, 8.616, 17.162], [7.302, 3.828, 13.505], [8.268, 6.746, 13.61], [9.207, 0.115, 12.991], [1.255, 5.397, 20.053], [9.804, 7.763, 15.889], [7.649, 8.981, 12.169], [0.199, 6.54, 14.202], [7.676, 8.222, 15.282], [9.336, 8.768, 20.772], [1.316, 2.128, 15.697], [8.749, 2.119, 16.924], [7.152, 3.463, 16.219], [3.733, 8.599, 14.644], [5.374, 4.535, 15.535], [5.722, 7.135, 14.916], [3.575, 3.318, 15.986]]}, "notes_on_the_results": {"known_limit": "Where our DFT code holds a lanthanide's 4f shell in the core, it uses pslibrary's PAW files with an added f projector. That projector was set by agreement with VASP, so a repeat in VASP isn't wholly independent. "}, "run_times": ["melt and quench of 2 cells with the learned potential PET-MAD, 64 runs (174 atoms): 3,238 to 5,021 s each on 4 vCPUs (AMD EPYC).", "r²SCAN relaxation in our DFT code, 128 runs (174 atoms): 156 to 1,093 s each on 16 vCPUs (AMD EPYC, Intel Xeon).", "HSE06 single point in our DFT code, 4 runs (174 atoms): 609 to 1,750 s each on 16 vCPUs (AMD EPYC, Intel Xeon)."]}